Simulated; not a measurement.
{"formula": "Fe2(PO4)3", "space_group": "R-3c", "property": "Bader charges", "method": {"name": "r²SCAN+U (U = 2.5 eV on Fe), with Bader's analysis of the density", "program": "our DFT code", "known_error": "In our tests on over 100 crystals, our DFT code's and VASP's mean charges of an element differed by 0.01 e in the median, and by about 0.3 e at most, in perchlorates, where our DFT code's match a calculation with all the electrons."}, "notes": ["A Bader charge is not an oxidation state: in a salt it's usually smaller, and in an alloy it also counts how the atoms share the space.", "Our own script averages the atoms' charges, and gives any maximum of the density on a bond between two like atoms of a non-metal or metalloid to those atoms.", "Electrons between the atoms, as in an electride, count as an atom's unless the density has a maximum there.", "The remaining notes are on the crystal's structure and ground state.", "r²SCAN+U can choose the wrong magnetic order, or give one to a crystal that really has none."], "caution": "The crystal's structure or ground state is in some doubt; see the notes after the results.", "structure": {"cell": {"a": 8.688, "c": 22.51}, "sites": [["Fe", "12c", 0, 0, 0.1446], ["P", "18e", 0.2825, 0, 0.25], ["O", "36f", 0.0345, 0.2039, 0.905], ["O", "36f", 0.0341, 0.2015, 0.1948]], "relaxed_in": "r²SCAN+U (U = 2.5 eV on Fe)", "starting_structure": "a calculated one from the Alexandria database"}, "values": {"mean_charges_e": {"Fe": 2.1, "P": 3.91, "O": -1.33}, "mean_basin_volumes_Å3": {"Fe": 7.3, "P": 2.8, "O": 16.6}}, "ground_state": {"method": "r²SCAN+U", "program": "our DFT code", "energy_above_hull_meV_per_atom": 184, "magnetic_order": "ferromagnetic"}, "notes_on_the_results": {"notes": ["The basins leave out 9% of the cell, where the density is under 0.001 electrons per bohr³.", "The remaining notes are on the crystal's structure and ground state.", "The Fe ions lie on a symmetry axis and, by a rough count from the net moment, may have their d level partly filled, and no run started from a Jahn–Teller distortion that alternates from ion to ion. So r²SCAN+U could have missed a gap that needs such a distortion, or an order of the orbitals or charges.", "The crystal comes out as a metal with its U, which suits insulators: a U favours moments, and an order of charges or orbitals that would open a gap can be missed."]}, "run_times": {"this_property": ["Our DFT code, r²SCAN+U single point with Bader charges (34 atoms, 6×6×6 k-mesh, spin-polarised): 84 s on 16 vCPUs (AMD EPYC)."]}}